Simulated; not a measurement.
{"formula": "Th2Pd2In", "space_group": "P4/mbm", "property": "shifts of the vibrations at Γ with pressure", "method": {"name": "harmonic modes at Γ, from force constants by perturbation theory in r²SCAN, in cells with 2% less and more volume, with the shape and atoms relaxed", "program": "The DFT code, with our own scripts for the modes and their slopes", "known_error": "In our only test on a metal, Sb, the slope was nearly twice the measured one, while in 14 insulators without moments, half of 62 measured slopes, all under 10 cm⁻¹ per GPa, were met within 0.4."}, "notes": ["A Grüneisen parameter is −d ln ν/d ln V, and a slope is that times the frequency over the bulk modulus, both at zero pressure and 0 K.", "In our tests, two codes' Grüneisen parameters differed by up to 0.15 for lines above 170 cm⁻¹, and mostly by up to 0.4 for those from 90 to 150, and none under 90 was compared. For a line near 90 cm⁻¹ that pressure softens fast, they were −5.9 and −4.4.", "In our tests on 20 non-magnetic metals in r²SCAN, 1.5 times the k-points along each axis changed the highest line's Grüneisen parameter by 3% or less in 18, and by 10 and 14% in the other two.", "The k-points can move a metal's low modes far: in our tests a denser mesh raised one by half in one metal, and made a large imaginary one real in another.", "The vibrations are calculated without spin–orbit coupling, which can shift them with such heavy atoms."], "caution": "Some of these results are doubtful; see the notes after them.", "values": {"highest_mode_slope_cm-1_per_GPa": 2.8, "highest_mode_gruneisen_parameter": 1.9, "least_gruneisen_parameter_of_modes_from_50_cm-1": 1.4, "modes": [{"frequency_cm-1": 62, "symmetry": "B1g", "allowed_in": "Raman", "gruneisen_parameter": 1.4, "slope_cm-1_per_GPa": 0.8, "kinetic_energy_and_motion": "Th 90%"}, {"frequency_cm-1": 63, "symmetry": "Eg", "allowed_in": "Raman", "gruneisen_parameter": 2.2, "slope_cm-1_per_GPa": 1.3, "kinetic_energy_and_motion": "Th 75%, Pd 25%"}, {"frequency_cm-1": 64, "symmetry": "B1u", "allowed_in": "neither Raman nor infrared", "gruneisen_parameter": 2.6, "slope_cm-1_per_GPa": 1.6, "kinetic_energy_and_motion": "Th 100%"}, {"frequency_cm-1": 67, "symmetry": "Eu", "allowed_in": "infrared", "gruneisen_parameter": 1.9, "slope_cm-1_per_GPa": 1.2, "kinetic_energy_and_motion": "Th 51%, In 31%, Pd 18%"}, {"frequency_cm-1": 68, "symmetry": "B1g", "allowed_in": "Raman", "gruneisen_parameter": 2.8, "slope_cm-1_per_GPa": 1.8, "kinetic_energy_and_motion": "Pd 90%"}, {"frequency_cm-1": 69, "symmetry": "A1g", "allowed_in": "Raman", "gruneisen_parameter": 1.6, "slope_cm-1_per_GPa": 1.1, "kinetic_energy_and_motion": "Th 92%"}, {"frequency_cm-1": 78, "symmetry": "A2g", "allowed_in": "neither Raman nor infrared", "gruneisen_parameter": 2.5, "slope_cm-1_per_GPa": 1.8, "kinetic_energy_and_motion": "Th 98%"}, {"frequency_cm-1": 80, "symmetry": "A1u", "allowed_in": "neither Raman nor infrared", "gruneisen_parameter": 1.7, "slope_cm-1_per_GPa": 1.2, "kinetic_energy_and_motion": "In 100%"}, {"frequency_cm-1": 82, "symmetry": "A2u", "allowed_in": "infrared", "gruneisen_parameter": 1.7, "slope_cm-1_per_GPa": 1.3, "kinetic_energy_and_motion": "In 81%, Pd 16%"}, {"frequency_cm-1": 94, "symmetry": "A2g", "allowed_in": "neither Raman nor infrared", "gruneisen_parameter": 1.9, "slope_cm-1_per_GPa": 1.6, "kinetic_energy_and_motion": "Pd 98%"}, {"frequency_cm-1": 96, "symmetry": "Eu", "allowed_in": "infrared", "gruneisen_parameter": 1.7, "slope_cm-1_per_GPa": 1.6, "kinetic_energy_and_motion": "Pd 82%"}, {"frequency_cm-1": 99, "symmetry": "B1u", "allowed_in": "neither Raman nor infrared", "gruneisen_parameter": 2.3, "slope_cm-1_per_GPa": 2.1, "kinetic_energy_and_motion": "Pd 100%"}, {"frequency_cm-1": 102, "symmetry": "Eu", "allowed_in": "infrared", "gruneisen_parameter": 2.6, "slope_cm-1_per_GPa": 2.5, "kinetic_energy_and_motion": "Pd 46%, In 36%, Th 18%"}, {"frequency_cm-1": 107, "symmetry": "Eg", "allowed_in": "Raman", "gruneisen_parameter": 2.4, "slope_cm-1_per_GPa": 2.4, "kinetic_energy_and_motion": "Pd 75%, Th 25%"}, {"frequency_cm-1": 114, "symmetry": "Eu", "allowed_in": "infrared", "gruneisen_parameter": 2.4, "slope_cm-1_per_GPa": 2.6, "kinetic_energy_and_motion": "In 54%, Pd 23%, Th 22%"}, {"frequency_cm-1": 118, "symmetry": "Eu", "allowed_in": "infrared", "gruneisen_parameter": 2.3, "slope_cm-1_per_GPa": 2.6, "kinetic_energy_and_motion": "In 55%, Th 40%"}, {"frequency_cm-1": 119, "symmetry": "A2u", "allowed_in": "infrared", "gruneisen_parameter": 2.8, "slope_cm-1_per_GPa": 3.1, "kinetic_energy_and_motion": "Pd 57%, Th 38%"}, {"frequency_cm-1": 120, "symmetry": "B2g", "allowed_in": "Raman", "gruneisen_parameter": 1.8, "slope_cm-1_per_GPa": 2.0, "kinetic_energy_and_motion": "Th 95%"}, {"frequency_cm-1": 150, "symmetry": "A1g", "allowed_in": "Raman", "gruneisen_parameter": 2.6, "slope_cm-1_per_GPa": 3.7, "kinetic_energy_and_motion": "Pd 92%"}, {"frequency_cm-1": 157, "symmetry": "B2g", "allowed_in": "Raman", "gruneisen_parameter": 1.9, "slope_cm-1_per_GPa": 2.8, "kinetic_energy_and_motion": "Pd 95%"}], "bulk_modulus_GPa": 107, "percent_change_of_axes_for_1_percent_of_volume": {"a": 0.38, "c": 0.24}}, "structure": {"cell": {"a": 7.891, "c": 3.861}, "sites": [["Th", "4g", 0.1759, 0.6759, 0], ["Pd", "4h", 0.3719, 0.8719, 0.5], ["In", "2b", 0, 0, 0.5]], "relaxed_in": "r²SCAN", "starting_structure": "a calculated one from the Open Quantum Materials Database"}, "ground_state": {"method": "r²SCAN", "program": "dft", "energy_above_hull_meV_per_atom": 0, "magnetic_order": "none"}, "notes_on_the_results": {"notes": ["If it's really a metal, free electrons largely hide the infrared lines.", "A separate calculation of its harmonic spectrum, by frozen waves, found no imaginary mode at its own wavevectors."]}, "run_times": {"this_property": ["r²SCAN relaxation in a fixed cell, 5 runs (10 atoms, 400 k-points): from 9 s (2 steps) to 25 s (3 steps) on 16 vCPUs, summing to 90 s.", "r²SCAN DFPT Γ-point phonons with their ground state, 3 runs (10 atoms, 400 k-points): 11 to 19 min each on 16 vCPUs, summing to 47 min.", "Together these used 13 vCPU-hours."]}}